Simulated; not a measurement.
{"material": "AlAs₀.₈₇₅P₀.₁₂₅/Ge on GaAs(110)", "family": "junctions between semiconductors of different families", "design": {"substrate": "GaAs", "face": "110", "first": "AlAs0.875P0.125", "second": "Ge"}, "junction": "AlAs₀.₈₇₅P₀.₁₂₅/Ge on GaAs(110)", "substrate": "GaAs", "face": "110", "method": "VASP. Each layer is strained to the substrate's lattice and relaxed in r²SCAN+rVV10. Its band edges are HSE06's, plus the shift that spin–orbit coupling gives the valence edge in r²SCAN. A superlattice of the two, relaxed in r²SCAN, lines them up. An alloy's conduction edge is the centre of its lowest unfolded valley. Its valence edge comes from the centre of its cell's three top levels, split again by the standard three-band formula, with its parents' calculated splitting under this strain and the cell's own strength of spin–orbit coupling.", "check_against_measurements": {"summary": "Against 14 measured junctions between families, the barrier for holes missed by 0.38 eV on average and by up to 0.75. Ten have germanium or its tin alloy as one side, six of them from one laboratory, and all ten steps came out too large in size. Only two join a III–V to a II–VI, and both came out about 0.2 eV too small. The other two, with silicon and copper chloride, came out 0.6 eV too small, and silicon-rich layers were left out of these rules after that was seen. Ten were measured on (001), where the offset depends on the interface's make-up, and all were calculated on (110). Barriers for electrons missed by 0.34 on average, their changes were no better than predicting none, and the gaps weren't scored.", "properties": {"barrier for holes": {"bar": "missed, with values 0.38 eV off on average against a bar of 0.34, though its error in a change is 0.17 where predicting no change has 0.49", "least_change_taken_as_resolved": "0.65 eV"}}, "failed": {"barrier for electrons": "an error in a change of 0.34 eV, against a bar of 0.17 and 0.33 for predicting no change"}}, "limits": "The atoms are at rest and the interfaces abrupt. Each layer is taken as coherent and uniform, whether or not it could be grown so. This method's gaps are mostly too small, by up to about 0.3 eV in cubic III–V compounds, 0.5 in cubic II–VI ones and 0.9 in ZnO, so it can close a narrow gap that is really open. Real interfaces between families mix and dope each other, which is left out. Against the centre of the top levels in cells of 256 atoms, in r²SCAN without spin–orbit coupling, an alloy's valence edge was mostly within 0.04 eV, but up to 0.12 too low in alloys of very unlike anions, whose highest, partly localised level lay up to 0.18 above it. The small cell also mixes the valleys, so the conduction edge can lie 0.3 eV above the cell's lowest level, and is then uncertain by about 0.1.", "definition": "A barrier is the step in energy that a carrier meets in passing from the first layer into the second, as the mean of the superlattice's two interfaces. For electrons it is the second layer's conduction edge less the first's, and for holes the first layer's valence edge less the second's.", "barriers_eV": {"HSE06": {"electrons": 0.034, "holes": -1.298}, "HSE06 with spin–orbit coupling": {"electrons": 0.034, "holes": -1.31}}, "alignment_as_calculated": "of type II, with electrons in the first layer and holes in the second, whose edges lie 0.68 eV apart, though its smaller barrier is near enough to zero for the method's error to change the type", "first_layer": {"material": "AlAs0.875P0.125", "cell": "one special quasirandom structure of 32 atoms", "unstrained_a_by_Vegards_law_A": 5.64, "mean_strain_in_plane_percent": 0.2, "strain_along_growth_axis_percent": -0.13, "mean_tensile_stress_in_plane_GPa": 0.3, "mean_bond_lengths_A": {"Al–As": 2.452, "Al–P": 2.392}, "band_gap_eV": {"HSE06": 2.07, "HSE06 with spin–orbit coupling": 1.987}, "HSE06_valleys_above_conduction_edge_eV": {"X": [0.0, 0.01, 0.01], "Δ": [0.15, 0.15, 0.15], "L": [0.85, 0.85, 0.88, 0.88], "Γ": [0.92]}, "splitting_of_top_two_valence_bands_from_its_parents_under_this_strain_eV": 0.016, "small_cells_own_highest_level_above_the_valence_edge_eV": 0.003, "structure_before_relaxing": {"cell_A": [[7.992, 0.0, 0.0], [0.0, 11.302, 0.0], [0.0, 0.0, 7.967]], "symbols": ["Al", "As", "Al", "As", "Al", "As", "Al", "As", "Al", "As", "Al", "As", "Al", "As", "Al", "As", "Al", "As", "Al", "As", "Al", "P", "Al", "As", "Al", "As", "Al", "As", "Al", "As", "Al", "P"], "positions_A": [[0.0, 0.0, 0.996], [0.0, 1.413, 2.988], [1.998, 2.826, 2.988], [1.998, 4.238, 0.996], [0.0, 0.0, 4.979], [0.0, 1.413, 6.971], [1.998, 2.826, 6.971], [1.998, 4.238, 4.979], [0.0, 5.651, 0.996], [0.0, 7.064, 2.988], [1.998, 8.476, 2.988], [1.998, 9.889, 0.996], [0.0, 5.651, 4.979], [0.0, 7.064, 6.971], [1.998, 8.476, 6.971], [1.998, 9.889, 4.979], [3.996, 0.0, 0.996], [3.996, 1.413, 2.988], [5.994, 2.826, 2.988], [5.994, 4.238, 0.996], [3.996, 0.0, 4.979], [3.996, 1.413, 6.971], [5.994, 2.826, 6.971], [5.994, 4.238, 4.979], [3.996, 5.651, 0.996], [3.996, 7.064, 2.988], [5.994, 8.476, 2.988], [5.994, 9.889, 0.996], [3.996, 5.651, 4.979], [3.996, 7.064, 6.971], [5.994, 8.476, 6.971], [5.994, 9.889, 4.979]]}, "structure_after_relaxing": {"cell_A": [[7.992, 0.0, 0.0], [0.0, 11.302, 0.0], [0.0, 0.0, 7.966]], "symbols": ["Al", "As", "Al", "As", "Al", "As", "Al", "As", "Al", "As", "Al", "As", "Al", "As", "Al", "As", "Al", "As", "Al", "As", "Al", "P", "Al", "As", "Al", "As", "Al", "As", "Al", "As", "Al", "P"], "positions_A": [[-0.003, -0.001, 0.993], [-0.007, 1.401, 2.996], [2.001, 2.813, 2.993], [2.005, 4.227, 0.987], [-0.043, -0.037, 4.982], [-0.006, 1.405, 6.961], [2.041, 2.776, 6.963], [2.005, 4.227, 4.987], [-0.006, 5.65, 0.989], [-0.009, 7.078, 2.994], [2.004, 8.486, 2.99], [2.007, 9.903, 0.989], [0.0, 5.641, 4.985], [-0.009, 7.077, 6.964], [1.998, 8.477, 6.967], [2.006, 9.906, 4.985], [3.999, 0.035, 0.953], [4.002, 1.399, 2.995], [5.991, 2.822, 2.987], [5.987, 4.227, 0.987], [4.038, -0.001, 5.02], [4.003, 1.401, 6.961], [5.952, 2.786, 6.97], [5.987, 4.227, 4.988], [4.002, 5.659, 0.996], [4.004, 7.078, 2.994], [5.987, 8.523, 3.03], [5.985, 9.9, 0.99], [3.996, 5.65, 4.979], [4.005, 7.078, 6.964], [5.994, 8.514, 6.928], [5.985, 9.903, 4.986]]}}, "second_layer": {"material": "Ge", "cell": "four atoms", "unstrained_a_by_Vegards_law_A": 5.65, "mean_strain_in_plane_percent": 0.02, "strain_along_growth_axis_percent": 0.04, "mean_tensile_stress_in_plane_GPa": -0.0, "mean_bond_lengths_A": {"Ge–Ge": 2.447}, "band_gap_eV": {"HSE06": 0.806, "HSE06 with spin–orbit coupling": 0.711}, "HSE06_valleys_above_conduction_edge_eV": {"L": [0.0, 0.0, -0.0, -0.0], "Γ": [0.08], "Δ": [0.24, 0.24, 0.24], "X": [0.44, 0.44, 0.44]}, "r2SCAN_splitting_of_top_two_valence_bands_eV": 0.002, "structure_before_relaxing": {"cell_A": [[3.996, 0.0, 0.0], [0.0, 5.651, 0.0], [0.0, 0.0, 3.995]], "symbols": ["Ge", "Ge", "Ge", "Ge"], "positions_A": [[0.0, 0.0, 0.999], [0.0, 1.413, 2.996], [1.998, 2.826, 2.996], [1.998, 4.238, 0.999]]}, "structure_after_relaxing": {"cell_A": [[3.996, 0.0, 0.0], [0.0, 5.651, 0.0], [0.0, 0.0, 3.997]], "symbols": ["Ge", "Ge", "Ge", "Ge"], "positions_A": [[0.0, 0.0, 0.999], [-0.0, 1.413, 2.998], [1.998, 2.826, 2.998], [1.998, 4.238, 0.999]]}}, "superlattice_before_relaxing": {"cell_A": [[7.992, 0.0, 0.0], [0.0, 11.302, 0.0], [0.0, 0.0, 31.919]], "symbols": ["Al", "As", "Al", "As", "Al", "As", "Al", "As", "Al", "As", "Al", "As", "Al", "As", "Al", "As", "Al", "As", "Al", "As", "Al", "P", "Al", "As", "Al", "As", "Al", "As", "Al", "As", "Al", "P", "Al", "As", "Al", "As", "Al", "As", "Al", "As", "Al", "As", "Al", "As", "Al", "As", "Al", "As", "Al", "As", "Al", "As", "Al", "P", "Al", "As", "Al", "As", "Al", "As", "Al", "As", "Al", "P", "Ge", "Ge", "Ge", "Ge", "Ge", "Ge", "Ge", "Ge", "Ge", "Ge", "Ge", "Ge", "Ge", "Ge", "Ge", "Ge", "Ge", "Ge", "Ge", "Ge", "Ge", "Ge", "Ge", "Ge", "Ge", "Ge", "Ge", "Ge", "Ge", "Ge", "Ge", "Ge", "Ge", "Ge", "Ge", "Ge", "Ge", "Ge", "Ge", "Ge", "Ge", "Ge", "Ge", "Ge", "Ge", "Ge", "Ge", "Ge", "Ge", "Ge", "Ge", "Ge", "Ge", "Ge", "Ge", "Ge", "Ge", "Ge", "Ge", "Ge", "Ge", "Ge", "Ge", "Ge"], "positions_A": [[7.989, 11.301, 0.993], [7.985, 1.401, 2.996], [2.001, 2.813, 2.993], [2.005, 4.227, 0.987], [7.949, 11.265, 4.982], [7.986, 1.405, 6.961], [2.041, 2.776, 6.963], [2.005, 4.227, 4.987], [7.985, 5.65, 0.989], [7.983, 7.078, 2.994], [2.004, 8.486, 2.99], [2.007, 9.903, 0.989], [0.0, 5.641, 4.985], [7.983, 7.077, 6.964], [1.998, 8.477, 6.967], [2.006, 9.906, 4.985], [3.999, 0.035, 0.953], [4.002, 1.399, 2.995], [5.991, 2.822, 2.987], [5.987, 4.227, 0.987], [4.038, 11.301, 5.02], [4.003, 1.401, 6.961], [5.952, 2.786, 6.97], [5.987, 4.227, 4.988], [4.002, 5.659, 0.996], [4.004, 7.078, 2.994], [5.987, 8.523, 3.03], [5.985, 9.9, 0.99], [3.996, 5.65, 4.979], [4.005, 7.078, 6.964], [5.994, 8.514, 6.928], [5.985, 9.903, 4.986], [7.989, 11.301, 8.959], [7.985, 1.401, 10.962], [2.001, 2.813, 10.959], [2.005, 4.227, 8.952], [7.949, 11.265, 12.948], [7.986, 1.405, 14.927], [2.041, 2.776, 14.929], [2.005, 4.227, 12.953], [7.985, 5.65, 8.955], [7.983, 7.078, 10.96], [2.004, 8.486, 10.956], [2.007, 9.903, 8.955], [0.0, 5.641, 12.951], [7.983, 7.077, 14.929], [1.998, 8.477, 14.933], [2.006, 9.906, 12.951], [3.999, 0.035, 8.919], [4.002, 1.399, 10.961], [5.991, 2.822, 10.953], [5.987, 4.227, 8.952], [4.038, 11.301, 12.986], [4.003, 1.401, 14.927], [5.952, 2.786, 14.936], [5.987, 4.227, 12.953], [4.002, 5.659, 8.961], [4.004, 7.078, 10.96], [5.987, 8.523, 10.996], [5.985, 9.9, 8.955], [3.996, 5.65, 12.944], [4.005, 7.078, 14.929], [5.994, 8.514, 14.894], [5.985, 9.903, 12.952], [0.0, 0.0, 16.931], [0.0, 1.413, 18.929], [1.998, 2.826, 18.929], [1.998, 4.238, 16.931], [0.0, 0.0, 20.928], [0.0, 1.413, 22.926], [1.998, 2.826, 22.926], [1.998, 4.238, 20.928], [0.0, 0.0, 24.924], [0.0, 1.413, 26.923], [1.998, 2.826, 26.923], [1.998, 4.238, 24.924], [0.0, 0.0, 28.921], [0.0, 1.413, 30.92], [1.998, 2.826, 30.92], [1.998, 4.238, 28.921], [0.0, 5.651, 16.931], [0.0, 7.064, 18.929], [1.998, 8.477, 18.929], [1.998, 9.889, 16.931], [0.0, 5.651, 20.928], [0.0, 7.064, 22.926], [1.998, 8.477, 22.926], [1.998, 9.889, 20.928], [0.0, 5.651, 24.924], [0.0, 7.064, 26.923], [1.998, 8.477, 26.923], [1.998, 9.889, 24.924], [0.0, 5.651, 28.921], [0.0, 7.064, 30.92], [1.998, 8.477, 30.92], [1.998, 9.889, 28.921], [3.996, 0.0, 16.931], [3.996, 1.413, 18.929], [5.994, 2.826, 18.929], [5.994, 4.238, 16.931], [3.996, 0.0, 20.928], [3.996, 1.413, 22.926], [5.994, 2.826, 22.926], [5.994, 4.238, 20.928], [3.996, 0.0, 24.924], [3.996, 1.413, 26.923], [5.994, 2.826, 26.923], [5.994, 4.238, 24.924], [3.996, 0.0, 28.921], [3.996, 1.413, 30.92], [5.994, 2.826, 30.92], [5.994, 4.238, 28.921], [3.996, 5.651, 16.931], [3.996, 7.064, 18.929], [5.994, 8.477, 18.929], [5.994, 9.889, 16.931], [3.996, 5.651, 20.928], [3.996, 7.064, 22.926], [5.994, 8.477, 22.926], [5.994, 9.889, 20.928], [3.996, 5.651, 24.924], [3.996, 7.064, 26.923], [5.994, 8.477, 26.923], [5.994, 9.889, 24.924], [3.996, 5.651, 28.921], [3.996, 7.064, 30.92], [5.994, 8.477, 30.92], [5.994, 9.889, 28.921]]}, "superlattice_after_relaxing": {"cell_A": [[7.992, 0.0, 0.0], [0.0, 11.302, 0.0], [0.0, 0.0, 31.919]], "symbols": ["Al", "As", "Al", "As", "Al", "As", "Al", "As", "Al", "As", "Al", "As", "Al", "As", "Al", "As", "Al", "As", "Al", "As", "Al", "P", "Al", "As", "Al", "As", "Al", "As", "Al", "As", "Al", "P", "Al", "As", "Al", "As", "Al", "As", "Al", "As", "Al", "As", "Al", "As", "Al", "As", "Al", "As", "Al", "As", "Al", "As", "Al", "P", "Al", "As", "Al", "As", "Al", "As", "Al", "As", "Al", "P", "Ge", "Ge", "Ge", "Ge", "Ge", "Ge", "Ge", "Ge", "Ge", "Ge", "Ge", "Ge", "Ge", "Ge", "Ge", "Ge", "Ge", "Ge", "Ge", "Ge", "Ge", "Ge", "Ge", "Ge", "Ge", "Ge", "Ge", "Ge", "Ge", "Ge", "Ge", "Ge", "Ge", "Ge", "Ge", "Ge", "Ge", "Ge", "Ge", "Ge", "Ge", "Ge", "Ge", "Ge", "Ge", "Ge", "Ge", "Ge", "Ge", "Ge", "Ge", "Ge", "Ge", "Ge", "Ge", "Ge", "Ge", "Ge", "Ge", "Ge", "Ge", "Ge", "Ge", "Ge"], "positions_A": [[7.991, 11.259, 0.991], [7.984, 1.313, 3.025], [1.999, 2.715, 3.006], [1.997, 4.185, 1.032], [7.948, 11.182, 5.005], [7.986, 1.327, 6.977], [2.041, 2.696, 6.967], [2.005, 4.144, 4.99], [7.989, 5.62, 1.008], [7.981, 6.996, 3.041], [2.001, 8.39, 3.006], [1.998, 9.833, 1.016], [-0.0, 5.554, 5.012], [7.983, 6.997, 6.981], [1.998, 8.396, 6.969], [2.006, 9.828, 4.989], [3.997, -0.041, 1.003], [4.004, 1.312, 3.044], [5.992, 2.729, 2.993], [5.995, 4.187, 1.016], [4.038, 11.22, 5.056], [4.003, 1.324, 6.985], [5.951, 2.705, 6.972], [5.987, 4.145, 4.988], [3.998, 5.616, 1.001], [4.006, 6.996, 3.027], [5.99, 8.431, 3.059], [5.994, 9.835, 1.034], [3.996, 5.566, 5.0], [4.004, 6.997, 6.978], [5.994, 8.43, 6.935], [5.984, 9.825, 5.002], [7.99, 11.22, 8.969], [7.986, 1.323, 10.971], [2.001, 2.731, 10.947], [2.004, 4.149, 8.948], [7.948, 11.172, 12.947], [7.984, 1.347, 14.912], [2.05, 2.719, 14.929], [2.004, 4.14, 12.932], [7.986, 5.568, 8.966], [7.983, 6.997, 10.967], [2.004, 8.403, 10.944], [2.007, 9.824, 8.95], [-0.0, 5.546, 12.948], [7.983, 7.018, 14.906], [1.997, 8.429, 14.935], [2.006, 9.822, 12.928], [3.999, -0.047, 8.932], [4.002, 1.32, 10.969], [5.991, 2.739, 10.942], [5.987, 4.149, 8.948], [4.038, 11.209, 12.984], [4.004, 1.329, 14.912], [5.943, 2.733, 14.942], [5.988, 4.14, 12.934], [4.002, 5.577, 8.971], [4.004, 6.997, 10.967], [5.987, 8.438, 10.98], [5.986, 9.822, 8.951], [3.996, 5.555, 12.943], [4.004, 7.02, 14.91], [5.994, 8.47, 14.881], [5.985, 9.82, 12.917], [-0.001, 0.02, 16.981], [0.001, 1.515, 18.921], [1.998, 2.932, 18.932], [2.009, 4.244, 16.872], [0.0, 0.088, 20.913], [-0.0, 1.5, 22.913], [1.998, 2.914, 22.928], [1.997, 4.33, 20.933], [0.0, 0.09, 24.913], [-0.0, 1.502, 26.908], [1.998, 2.915, 26.929], [1.998, 4.326, 24.928], [0.0, 0.105, 28.91], [0.001, 1.443, 30.95], [1.997, 2.856, 30.871], [1.998, 4.343, 28.923], [-0.003, 5.651, 16.957], [0.001, 7.158, 18.899], [2.001, 8.579, 18.925], [2.002, 9.923, 16.886], [-0.0, 5.745, 20.908], [-0.0, 7.153, 22.912], [1.998, 8.566, 22.93], [1.996, 9.973, 20.93], [-0.0, 5.741, 24.911], [-0.0, 7.154, 26.908], [1.998, 8.567, 26.927], [1.998, 9.979, 24.927], [-0.001, 5.756, 28.909], [0.002, 7.089, 30.954], [1.998, 8.5, 30.863], [1.998, 9.993, 28.922], [3.997, 0.049, 16.931], [3.995, 1.518, 18.902], [5.994, 2.928, 18.938], [5.983, 4.245, 16.887], [3.996, 0.084, 20.896], [3.996, 1.498, 22.902], [5.994, 2.914, 22.929], [5.995, 4.329, 20.936], [3.996, 0.091, 24.908], [3.996, 1.501, 26.908], [5.994, 2.915, 26.928], [5.993, 4.326, 24.928], [3.995, 0.105, 28.913], [3.995, 1.444, 30.956], [5.995, 2.851, 30.864], [5.994, 4.342, 28.921], [3.999, 5.671, 16.975], [3.995, 7.162, 18.917], [5.991, 8.576, 18.911], [5.99, 9.924, 16.869], [3.996, 5.742, 20.915], [3.996, 7.153, 22.915], [5.994, 8.567, 22.925], [5.995, 9.973, 20.92], [3.996, 5.741, 24.913], [3.996, 7.154, 26.909], [5.994, 8.568, 26.931], [5.994, 9.979, 24.927], [3.996, 5.755, 28.909], [3.994, 7.09, 30.951], [5.994, 8.497, 30.877], [5.994, 9.992, 28.931]]}, "run_times": ["r²SCAN+rVV10 relaxation of a strained layer in VASP, 2 runs (4 to 32 atoms): 121 to 893 s each on 16 vCPUs (AMD EPYC).", "r²SCAN and HSE06 levels of a strained layer in VASP, 2 runs (4 to 32 atoms): 303 to 413 s each on 16 vCPUs (AMD EPYC).", "r²SCAN levels of a strained layer, without and with spin–orbit coupling, in VASP, 2 runs (4 to 32 atoms): 45 to 271 s each on 16 vCPUs (AMD EPYC, Intel Xeon).", "r²SCAN relaxation of the superlattice in VASP (128 atoms): 1,117 s on 60 vCPUs (Intel Xeon)."]}